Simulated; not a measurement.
{"subject": "Segregation of Cu to the coincidence interface of Rh(111) with N-terminated TiN(111)", "series": ["Guests at the coincidence interface of Rh(111) with N-terminated TiN(111), in which the guest changes", "Cu at the interfaces of Rh (fcc), in which the other material or the faces that meet changes"], "method": "Plane-wave PAW r²SCAN, at a cutoff of 510 eV, with no spin–orbit coupling, zero-point energy or entropy. The periodic cell has 187 sites and one guest for every 1.00 nm² of the interface, 10.7 Å from its images. Its size is fixed, and its second interface, whose atoms are held, is 12.7 Å away across the Rh. The learned potential PET-MAD proposed forms at the interface from 27 starts. r²SCAN relaxed 7 of those forms, mostly the likeliest to be lowest. The perfect crystal, in a cell of 108 sites, was searched likewise. The starts had the guest both on sites and in holes, and an atom that it replaces goes to the perfect crystal. A guest beside a vacancy wasn't tried, and a large one may lie lower there. Nor was it tried on the sites of the TiN or inside that, where it may lie lower. Relaxations ran to 0.015 eV/Å, looser than the program's default, on 4 k-points with a Gaussian smearing of 0.25 eV. Each energy is a single point on 25 k-points, at a smearing of 0.15 eV, with a search for lower electronic states, extrapolated to no smearing. In those the program solves a few k-points and interpolates to the rest, which isn't its default, and the search's trials take a coarser mesh. The other cells' meshes are about as dense. The other methods are such single points on r²SCAN's lowest structures, scaled to their own volume of Rh: PBEsol (480 eV, lengths × 0.9943) and RPBE (480 eV, lengths × 1.0142). Neighbours are an element's atoms up to 1.25 times as far as its nearest. A segregation energy is a form's energy less that of the guest's lowest form in the perfect crystal, so a negative one means that the interface binds it. Whether the guest would dissolve or precipitate isn't tested.", "known_errors": "In our tests on 6 cases at interfaces, twice the area moved the lowest segregation energy by 0.04 eV on average (8% of the mean size, and at most 0.11 eV), and the change in the work of separation by 0.07 eV on average (8% of the mean size, and at most 0.18 eV). Harder searches on other potentials found a form over 0.05 eV lower, in the bulk or at the interface, in none of 20 random cases, and on the faces in 4 of 20. None of those tests had a compound wire or SiO2. ", "lab_check": "Too few measurements could be compared to pass or fail our segregation energies at interfaces. Against the only one, a loosely measured enthalpy at Al's interface with Al₂O₃, r²SCAN bound the guest too weakly, by 57% of the measured size.", "clean_interface": {"method": "r²SCAN", "surface_cells_of_wire_and_partner": [16, 13], "angle_between_their_shortest_lattice_vectors_deg": 13.9, "wire_strain_percent": 0, "partner_principal_strains_percent": [-0.4, -0.4], "wire_thickness_A": 12.7, "partner_thickness_A": 8.9, "wire_atoms_in_a_full_layer": 16, "wire_atoms_added_at_the_interface": 0, "wires_outer_layers": [{"atoms": 16, "spacing_from_the_partners_first_layer_A": 1.83}], "pairs_across_the_interface": {"Rh-N": {"shortest_A": 1.98, "within_2.56_A": {"pairs_per_nm2": 19.0, "mean_A": 2.12}}, "Rh-Ti": {"shortest_A": 2.86, "within_3.62_A": {"pairs_per_nm2": 33.0, "mean_A": 3.22}}}, "work_of_separation_J_m2": 2.13, "work_of_parting_one_layer_within_the_wire_J_m2": 4.41, "found_by": "learned potentials' searches over translations and the number of the wire's atoms, with the lowest forms relaxed in r²SCAN. The orientation and termination were chosen, and the interface was kept sharp."}, "in_the_perfect_crystal": [{"form": "in place of Rh", "r²SCAN": {"site_without_the_guest": {"neighbours": "12 Rh at a mean 2.69 Å", "Voronoi_volume_A3": 13.7}, "guest_to_neighbours_A": {"Rh": [2.68, 2.68, 2.68, 2.68, 2.68, 2.68, 2.68, 2.68, 2.68, 2.68, 2.68, 2.68]}, "guest_Voronoi_volume_A3": 13.6, "largest_move_of_the_host_A": 0.01, "guest_Bader_charge_e": 0.24}}], "at_the_interface": [{"form": "in place of Rh, 0.9 Å from the plane", "such_places_per_nm2": 3.0, "r²SCAN": {"site_without_the_guest": {"neighbours": "1 N at a mean 2.14 Å and 9 Rh at a mean 2.68 Å", "Voronoi_volume_A3": 13.0}, "guest_to_neighbours_A": {"N": [2.22, 2.7, 2.76], "Rh": [2.56, 2.62, 2.64, 2.65, 2.66, 2.67, 2.71, 2.72, 2.74]}, "guest_Voronoi_volume_A3": 12.9, "largest_move_of_the_host_A": 0.12, "guest_Bader_charge_e": 0.4, "segregation_energy_eV": -0.5}}, {"form": "in place of Rh, 0.9 Å from the plane (the tightest site)", "such_places_per_nm2": 3.0, "r²SCAN": {"site_without_the_guest": {"neighbours": "2 N at a mean 2.25 Å, 9 Rh at a mean 2.70 Å and 1 Ti at a mean 2.87 Å", "Voronoi_volume_A3": 12.8}, "guest_to_neighbours_A": {"N": [2.31, 2.35], "Rh": [2.53, 2.54, 2.67, 2.67, 2.67, 2.69, 2.72, 2.77, 2.82], "Ti": [2.93, 3.63, 3.64]}, "guest_Voronoi_volume_A3": 12.8, "largest_move_of_the_host_A": 0.09, "guest_Bader_charge_e": 0.4, "segregation_energy_eV": -0.4}}, {"form": "in place of Rh, 0.9 Å from the plane", "such_places_per_nm2": 3.0, "r²SCAN": {"site_without_the_guest": {"neighbours": "1 N at a mean 2.13 Å, 9 Rh at a mean 2.69 Å and 1 Ti at a mean 2.86 Å", "Voronoi_volume_A3": 12.9}, "guest_to_neighbours_A": {"N": [2.16, 2.65], "Rh": [2.59, 2.61, 2.65, 2.66, 2.67, 2.68, 2.71, 2.79, 2.81], "Ti": [2.86]}, "guest_Voronoi_volume_A3": 12.8, "largest_move_of_the_host_A": 0.06, "guest_Bader_charge_e": 0.41, "segregation_energy_eV": -0.37}}, {"form": "in place of Rh, 0.9 Å from the plane", "such_places_per_nm2": 3.0, "r²SCAN": {"site_without_the_guest": {"neighbours": "1 N at a mean 2.00 Å and 9 Rh at a mean 2.69 Å", "Voronoi_volume_A3": 13.1}, "guest_to_neighbours_A": {"N": [1.97], "Rh": [2.61, 2.65, 2.66, 2.68, 2.68, 2.71, 2.73, 2.73, 2.77]}, "guest_Voronoi_volume_A3": 13.0, "largest_move_of_the_host_A": 0.06, "guest_Bader_charge_e": 0.39, "segregation_energy_eV": -0.19}}, {"form": "in place of Rh, 3.1 Å from the plane", "such_places_per_nm2": 1.0, "r²SCAN": {"site_without_the_guest": {"neighbours": "12 Rh at a mean 2.68 Å", "Voronoi_volume_A3": 13.6}, "guest_to_neighbours_A": {"Rh": [2.66, 2.66, 2.66, 2.66, 2.67, 2.67, 2.68, 2.68, 2.68, 2.7, 2.7, 2.7]}, "guest_Voronoi_volume_A3": 13.5, "largest_move_of_the_host_A": 0.03, "guest_Bader_charge_e": 0.26, "segregation_energy_eV": -0.18}}, {"form": "in place of Rh, 0.9 Å from the plane", "such_places_per_nm2": 3.0, "r²SCAN": {"site_without_the_guest": {"neighbours": "1 N at a mean 2.00 Å and 9 Rh at a mean 2.68 Å", "Voronoi_volume_A3": 13.0}, "guest_to_neighbours_A": {"N": [1.97], "Rh": [2.63, 2.65, 2.66, 2.66, 2.69, 2.7, 2.7, 2.71, 2.79]}, "guest_Voronoi_volume_A3": 12.9, "largest_move_of_the_host_A": 0.07, "guest_Bader_charge_e": 0.4, "segregation_energy_eV": -0.17}}, {"form": "in place of Rh, 3.1 Å from the plane (the roomiest site)", "such_places_per_nm2": 3.0, "r²SCAN": {"site_without_the_guest": {"neighbours": "12 Rh at a mean 2.69 Å", "Voronoi_volume_A3": 13.8}, "guest_to_neighbours_A": {"Rh": [2.62, 2.66, 2.67, 2.68, 2.68, 2.68, 2.7, 2.7, 2.7, 2.71, 2.72, 2.74]}, "guest_Voronoi_volume_A3": 13.7, "largest_move_of_the_host_A": 0.03, "guest_Bader_charge_e": 0.24, "segregation_energy_eV": -0.12}}], "lowest_form": {"segregation_energy_eV": {"r²SCAN": -0.5, "PBEsol": -0.49, "RPBE": -0.46}, "agreement": "The methods agree on the sign. In r²SCAN, PBEsol and RPBE the interface binds the guest. They span 0.04 eV, or 8% of the largest."}, "cohesion": {"method": "The cell is parted between its two materials by 13 Å of vacuum, with a dipole correction, and relaxed. The change in the work of separation is the guest's energy on the faces less that in its lowest form at the interface (Rice and Wang's measure), so a positive one strengthens it and a negative one embrittles it. This is ideal brittle parting, with no plasticity, and it matters only as far as the guest gathers there. r²SCAN relaxed 3 of the potential's forms on the faces. The two materials stay joined at the cell's second interface.", "lab_check": "This sort missed its lab check, of the sign of a guest's effect on adhesion. With the guest in the lowest form that counted on either face, r²SCAN (in some cases r²SCAN+rVV10) had the right sign in 12 of 13 cases where it lowers a measured adhesion, and in 6 of 11 where it raises one (3 of 11 before we found values on oxides' faces unsound, and stopped counting them). With the guest kept on the wire's face those were 9 of 13 and 9 of 11. Most of the measurements are loose, and a bare face can be far more reactive than a real one.", "doubts": ["Some of these results are doubtful; see the notes after them."], "with_the_guest_on_the_face_of_the_wire": {"form": "in place of Rh, in the outermost plane of the face of Rh", "r²SCAN": {"site_without_the_guest": {"neighbours": "9 Rh at a mean 2.68 Å"}, "guest_to_neighbours_A": {"Rh": [2.67, 2.67, 2.67, 2.7, 2.7, 2.7, 2.7, 2.7, 2.7]}, "largest_move_of_the_host_A": 0.02, "guest_Bader_charge_e": 0.17, "change_in_work_function_eV": -0.02, "segregation_energy_eV": -0.38}, "change_in_work_of_separation_eV_per_guest": {"r²SCAN": 0.11, "PBEsol": 0.04, "RPBE": 0.06}, "at_this_coverage": {"r²SCAN": {"J_m2": 0.02, "percent_of_the_clean_work": 0.8}}, "agreement": "In r²SCAN and RPBE it raises the work of separation of the interface. In PBEsol the value is within 0.05 eV of zero. They span 0.07 eV, or 64% of the largest."}, "with_the_guest_on_the_face_of_the_other_material": {"form": "added, 1.0 Å beyond the outermost plane of the face of TiN", "r²SCAN": {"guest_to_neighbours_A": {"N": [1.96, 1.96, 1.96], "Ti": [2.57, 2.57, 2.58]}, "largest_move_of_the_host_A": 0.09, "guest_Bader_charge_e": 0.78, "change_in_work_function_eV": -0.89, "segregation_energy_eV": -0.34}, "change_in_work_of_separation_eV_per_guest": {"r²SCAN": 0.15, "PBEsol": -0.17, "RPBE": 0.22}, "at_this_coverage": {"r²SCAN": {"J_m2": 0.02, "percent_of_the_clean_work": 1.1}}, "agreement": "The methods disagree on the sign. In PBEsol it lowers the work of this parting, which isn't the easiest. In r²SCAN and RPBE it raises the work of this parting, which isn't the easiest. They span 0.39 eV, or 177% of the largest."}, "notes_on_the_results": {"doubts": ["In r²SCAN, on the faces, the cell without the guest is magnetic, which may be an artefact."]}}, "structure": {"about": "The lowest form at the interface, relaxed in r²SCAN, in Å, from the guest outwards. The interface is normal to z.", "cell": [[10.749, 0.0, 0.0], [-5.375, 9.309, 0.0], [-5.375, 3.103, 21.653]], "atoms": "Cu 0.00 0.00 0.00; N -1.26 0.34 1.80; Rh -2.56 0.08 0.13; Rh -1.31 0.81 -2.13; Rh 1.31 -2.28 0.01; Rh 0.02 -1.54 -2.16; Rh 1.46 2.23 0.03; Rh 1.40 0.76 -2.14; N 1.69 1.09 1.80; Rh -1.21 2.43 0.04; Rh 2.72 -0.04 0.07; Rh -1.39 -2.36 0.03; N 0.88 -1.78 1.91; Ti -0.01 1.57 2.73; Ti -0.78 -1.30 2.81; Ti 2.11 -0.56 2.85; Rh -2.65 -1.53 -2.13; N -2.04 -2.48 1.92; N -0.44 3.28 1.81; Rh 0.09 3.13 -2.13; Rh 2.73 -1.55 -2.15; Ti -2.90 0.80 2.85; N 0.42 -0.09 4.15; N 3.73 -1.07 1.80; N -4.14 -0.35 1.81; Rh -3.89 2.39 0.02; Rh -3.96 0.80 -2.13; Rh -1.30 -0.76 -4.34; N -3.35 2.49 1.94; Rh 0.05 1.56 -4.33; Rh 1.39 -0.76 -4.33; Rh -1.29 -3.87 -2.16; Rh -2.61 3.14 -2.16; Rh 1.39 -3.86 -2.16; Rh 0.11 4.64 0.10; Rh 0.06 -4.64 0.00; Ti 2.88 2.33 2.81; Ti 1.28 -3.44 2.85; Rh 4.06 -2.26 0.05; Rh -4.01 -2.37 0.05; Rh 2.77 3.08 -2.16; Rh 4.11 0.76 -2.14; N -1.64 2.04 4.16; N -2.48 -0.81 4.18; Ti -2.09 3.68 2.83; N 2.48 4.02 1.93; Ti -3.72 -2.02 2.87; N 1.25 2.76 4.15; N -0.40 -2.96 4.21; Rh -5.22 0.00 0.05; N 2.91 -3.94 1.92; Ti -1.64 -4.14 2.86; Rh -2.64 1.56 -4.34; Rh 2.75 -4.56 0.02; Rh 0.05 -3.09 -4.35; Rh 2.73 1.56 -4.35; Ti 0.80 4.46 2.87; N 3.32 0.60 4.18; N 2.50 -2.25 4.19; Ti -1.21 0.38 5.36; Ti 1.66 1.11 5.36; Ti 4.14 -2.72 2.86; Ti 0.86 -1.75 5.38; Rh -3.98 -0.76 -4.33; Rh -2.64 -3.09 -4.34; Rh -1.29 3.89 -4.34; Rh 1.39 3.89 -4.33; Rh 2.74 -3.09 -4.34; Rh 4.08 -0.77 -4.33; Rh 4.10 -3.85 -2.14; Rh 5.43 -1.54 -2.16; Ti -0.40 3.22 5.37; Ti -2.05 -2.46 5.39; N -4.54 1.32 4.20; Ti -5.78 0.13 2.86; Ti -4.98 2.99 2.86; N -3.30 -3.68 4.20; N -0.81 4.92 4.19; Rh -5.31 3.11 -2.16; Rh 0.04 0.01 -6.52; Ti 3.75 -1.07 5.41; N -0.81 -1.28 6.58; N -6.21 1.81 1.93; N 0.02 1.57 6.59; Ti -3.29 2.49 5.39; Ti -4.14 -0.35 5.42; N 5.81 -3.20 1.79; N 2.08 -0.57 6.59; Rh -6.58 2.27 0.02; N 5.39 -1.54 4.19; N -3.71 4.19 4.21; Rh -5.33 1.56 -4.34; Rh -2.65 0.01 -6.54; Rh -3.98 3.89 -4.34; Rh -1.30 2.34 -6.53; Rh -1.30 -2.32 -6.54; Rh 1.39 -2.32 -6.53; Rh 1.39 2.34 -6.53; Rh 2.73 0.01 -6.54; N -2.87 0.85 6.59; N -5.36 4.67 1.97; N 1.26 -3.44 6.56; N 2.90 2.28 6.58; Rh 5.43 -3.09 -4.33; N -2.04 3.71 6.58; N -3.71 -2.01 6.63; Ti 0.43 -0.10 7.91; N 0.84 4.42 6.59; Ti -2.44 5.38 5.39; Rh -3.99 2.34 -6.52; Rh 0.04 -4.64 -6.53; Rh 4.08 2.34 -6.53; Rh 4.08 -2.32 -6.54; Rh 6.79 -3.88 -2.14; N 4.16 -2.72 6.63; Ti -2.44 -0.77 7.91; Ti -1.62 2.05 7.91; Ti -6.21 1.79 5.39; Ti -0.36 -2.95 7.92; Ti 1.27 2.75 7.91; Rh 2.73 -4.64 -6.54; Rh 5.42 0.01 -6.54; Ti 5.81 -3.19 5.42; N -6.61 3.48 4.21; Ti 3.29 0.60 7.91; Ti 2.52 -2.30 7.96; N -4.95 3.00 6.56; N -5.77 0.13 6.63; Rh -1.30 0.78 -8.71; Rh 0.07 -1.53 -8.72; Rh 1.38 0.79 -8.71; Rh -6.67 3.89 -4.34; Ti -5.36 4.67 5.39; N -1.21 0.37 8.98; N 0.87 -1.78 8.85; Rh -7.98 4.57 0.02; N 1.67 1.10 8.98; Rh -2.64 -1.53 -8.73; Rh 0.03 3.11 -8.71; Ti -4.57 1.34 7.96; Rh 2.75 -1.54 -8.73; Ti -0.77 4.88 7.91; N -1.99 -2.45 8.85; N -0.39 3.23 8.98; Rh -2.67 3.08 -8.72; Rh -1.30 -3.83 -8.74; Rh -4.01 0.76 -8.73; Rh 2.70 3.15 -8.71; Rh 4.05 0.80 -8.73; Rh 1.41 -3.89 -8.74; Rh 5.42 -4.64 -6.53; Ti -3.70 4.16 7.92; Rh 6.76 -2.31 -6.54; N 3.69 -1.07 8.97; N -3.30 2.51 8.85; Ti -5.35 -1.54 8.06; N -4.09 -0.29 8.97; Rh 5.41 -1.54 -8.71; Rh 4.07 -3.88 -8.73; N -2.45 5.32 8.85; Ti -8.28 3.97 5.38; Rh -5.37 3.10 -8.73; N -4.90 -3.25 8.97; Rh -0.04 0.02 10.73; Ti -6.62 3.49 7.92; N -7.01 5.15 6.56; N -6.24 1.83 8.85; Rh -2.66 -0.05 10.68; Rh 2.77 0.05 10.68; Rh 1.40 2.28 10.73; Rh 1.29 -2.25 10.75; Rh -1.28 2.40 10.73; Rh -1.39 -2.38 10.76; N -5.35 4.67 8.80; Rh 8.11 -4.64 -6.53; Rh -0.03 4.70 10.68; Rh 6.74 -3.84 -8.73; Rh 4.00 -2.21 10.75; Rh -3.92 2.38 10.75; Rh -4.07 -2.41 10.75; Rh -5.23 0.01 10.75; Rh -2.68 4.77 10.76; N -8.25 3.97 8.85; Rh -6.60 2.31 10.76; Rh -5.35 4.67 10.78; Ti -8.62 5.66 7.96; Rh -8.05 4.57 10.75"}, "run_times": ["relaxations with the learned potential PET-MAD, which propose the guest's sites, 3 runs (108 to 187 atoms): 116 to 312 s each on 16 vCPUs (AMD EPYC, Intel Xeon).", "r²SCAN relaxation, 3 runs (108 to 109 atoms): 135 to 234 s each on 8 vCPUs (AMD EPYC).", "r²SCAN single point, with a search for lower electronic states, in the DFT code, 3 runs (108 to 187 atoms): 35 to 181 s each on one H200.", "r²SCAN single point, with a search for lower electronic states, in the DFT code, 7 runs (108 to 187 atoms): 511 to 2,810 s each on 16 vCPUs (AMD EPYC, Intel Xeon).", "PBEsol stresses of the perfect crystal, for its lattice, in the DFT code (1 atoms): 6 s on 16 vCPUs (AMD EPYC).", "PBEsol single point, with a search for lower electronic states, in the DFT code (108 atoms): 254 s on 16 vCPUs (AMD EPYC).", "PBEsol single point, with a search for lower electronic states, in the DFT code, 4 runs (108 to 188 atoms): 25 to 75 s each on one H100.", "RPBE stresses of the perfect crystal, for its lattice, in the DFT code (1 atoms): 5 s on 16 vCPUs (AMD EPYC).", "RPBE single point, with a search for lower electronic states, in the DFT code (108 atoms): 332 s on 16 vCPUs (AMD EPYC).", "RPBE single point, with a search for lower electronic states, in the DFT code, 3 runs (108 to 187 atoms): 24 to 78 s each on one H200.", "r²SCAN relaxation, 2 runs (187 atoms): 14 to 25 s each on one H200.", "r²SCAN relaxation, 11 runs (187 to 188 atoms): 209 to 1,031 s each on 16 vCPUs (AMD EPYC, Intel Xeon).", "r²SCAN single point, with a search for lower electronic states, in the DFT code, in which at least one calculation stopped for want of memory: 574 s on 16 vCPUs (Intel Xeon).", "r²SCAN single point, with a search for lower electronic states, in the DFT code (187 atoms): 1,551 s on 32 vCPUs (AMD EPYC).", "PBEsol single point, with a search for lower electronic states, in the DFT code, 2 runs (187 atoms): 34 to 75 s each on one H200.", "RPBE single point, with a search for lower electronic states, in the DFT code, 3 runs (187 to 188 atoms): 37 to 57 s each on one H100.", "r²SCAN relaxation (187 atoms): 17 s on one H100.", "r²SCAN single point, with a search for lower electronic states, in the DFT code, 2 runs (187 to 188 atoms): 76 to 212 s each on one H100."]}